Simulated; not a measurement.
{"material": "amorphous Si₆₂Al₁₈P₁₃Mg₇ oxide", "family": "silicate glasses and oxynitrides", "design": {"base": "Si", "second": "Al", "second_percent": 18, "third": "Mg", "third_percent": 7, "fourth": "P", "fourth_percent": 13, "nitrogen": 0}, "nominal_atomic_percent": {"Al": 6.2, "Mg": 2.41, "O": 65.58, "P": 4.48, "Si": 21.34}, "method": "One cell of this glass, which learned potentials quenched from the melt and DFT then relaxed. One cell's values scatter about the glass's. Springs kept the hot anions from pairing. So fast a quench leaves more disorder than a real glass has, and the composition may really crystallise or unmix. VASP then calculated the cells in r²SCAN+rVV10 at one k-point, without spin. A cell counts as relaxed if no force is over 0.15 eV/Å. A learned potential proposes how the ions follow a strain or a field, and directions in which it slides are pinned. That can leave one cell's modulus a fifth too high. The moduli are Voigt's averages, an upper bound. Neighbours are counted within 1.32 times the cation's usual distance to its three nearest anions, and their means are over the cations. The mean bond length averages each kind of bond's median. The formation energy is from the elements' crystals and molecules, whose runs had their own cutoff and k-meshes, with no correction. The electrons' responses are plain r²SCAN's. The spectrum is of independent electrons on a finer mesh, with the empty bands raised by HSE06's shift. Tauc's line is fitted where α is 30,000 to 200,000 per cm, and no gap is given where it ends well below the cells' lowest transitions. The index is at 633 nm, from ε∞ in a finite field, with that spectrum's dispersion.", "check_against_measurements": {"summary": "Against measurements on dense films and bulk glasses of oxides and oxynitrides, this method's mean error, and its root-mean-square error in a change, were: density 1% low and 5% (45 cases); Young's modulus 18% low and 21% (29 cases); index 1% high and 3% (34 cases); dielectric constant κ 3% low and 37% (76 cases); Tauc gap 13% low and 23% (31 cases, and 1 with no value). Over amorphous materials of all sorts, they were 1% high and 2% for 50 bond lengths, and 1% high and 13% for 53 coordination numbers. No formation energy or thermal conductivity was compared.", "properties": {"density": {"bar": "met", "least_change_taken_as_resolved": "12%"}, "Young's modulus": {"bar": "missed, with an error in a change of 21% (23% among films), against a bar of 11% and 64% for predicting no change", "least_change_taken_as_resolved": "26%"}, "refractive index": {"bar": "missed, with an error in a change of 4.1% among films, against a bar of 3.5% and 19% for predicting no change", "least_change_taken_as_resolved": "7%"}, "dielectric constant κ": {"bar": "missed, with an error in a change of 37% (45% among films), against a bar of 15% and 90% for predicting no change", "least_change_taken_as_resolved": "57%"}, "Tauc gap": {"bar": "missed, with an error in a change of 23%, against a bar of 9% and 39% for predicting no change", "least_change_taken_as_resolved": "26%"}, "mean bond length": {"bar": "missed, with an error in a change of 2.7% among films, against a bar of 2% and 22% for predicting no change", "least_change_taken_as_resolved": "4%"}, "mean coordination number": {"bar": "missed, with an error in a change of 13% (15% among films), against a bar of 10% and 69% for predicting no change", "least_change_taken_as_resolved": "17%"}}}, "atoms_in_the_cell": {"Al": 6, "Mg": 2, "O": 65, "P": 4, "Si": 22}, "density_g_per_cm3": 2.285, "youngs_modulus_gpa": 75.742, "mean_coordination": 4.029, "mean_bond_length_angstrom": 1.658, "formation_energy_ev_per_atom": -2.93, "static_dielectric_constant": 4.226, "refractive_index": 1.479, "tauc_gap_ev": 7.3, "bulk_modulus_gpa": 49.809, "shear_modulus_gpa": 30.38, "electronic_dielectric_constant": 2.165, "hse06_gap_between_levels_at_gamma_ev": 6.407, "failures": [], "structure_from_the_learned_potential": {"cubic_cell_side_angstrom": 11.309, "positions_angstrom": {"Al": [[6.316, 7.025, 8.887], [2.911, 3.672, 5.25], [0.833, 4.263, 2.772], [6.256, 0.984, 10.317], [3.755, 10.254, 2.797], [2.474, 4.713, 7.654]], "Mg": [[3.089, 11.069, 5.454], [9.291, 6.207, 7.44]], "O": [[4.127, 0.349, 3.809], [11.02, 10.83, 3.74], [8.246, 5.313, 3.882], [6.025, 6.62, 10.517], [5.789, 4.508, 0.832], [8.844, 0.909, 2.922], [5.598, 8.536, 8.241], [10.398, 10.765, 6.988], [0.581, 5.843, 1.974], [10.42, 6.577, 4.004], [3.199, 8.161, 8.377], [9.394, 2.397, 9.307], [7.199, 8.528, 1.428], [1.391, 5.995, 7.845], [5.199, 6.88, 1.731], [4.84, 2.631, 2.469], [1.642, 0.781, 6.101], [10.381, 5.868, 8.997], [8.38, 1.056, 7.396], [8.004, 9.774, 7.392], [3.648, 4.965, 6.346], [8.648, 11.07, 5.138], [4.404, 7.475, 6.302], [0.442, 8.998, 5.443], [2.715, 3.547, 0.08], [8.086, 6.758, 6.041], [9.364, 9.359, 9.627], [3.299, 4.431, 9.164], [10.149, 8.231, 7.411], [5.71, 5.778, 7.833], [1.878, 4.329, 4.114], [3.649, 5.82, 11.249], [0.241, 2.624, 10.799], [7.432, 3.115, 2.422], [6.464, 1.42, 4.143], [8.563, 2.703, 4.831], [5.884, 5.544, 5.15], [1.326, 5.357, 10.405], [0.975, 7.798, 9.736], [5.026, 9.139, 3.036], [4.646, 0.316, 10.219], [2.496, 10.038, 10.119], [1.145, 9.625, 7.903], [10.753, 2.36, 6.276], [9.269, 10.037, 0.76], [2.24, 1.035, 0.008], [9.728, 7.523, 1.62], [6.307, 1.979, 0.376], [1.12, 2.777, 1.914], [4.176, 2.55, 5.041], [0.54, 8.42, 2.849], [2.305, 9.998, 3.87], [9.907, 4.8, 5.716], [10.387, 0.285, 10.311], [4.037, 9.91, 6.721], [8.018, 7.341, 8.623], [3.601, 10.49, 1.129], [8.894, 9.472, 3.192], [8.459, 3.467, 7.345], [6.865, 7.494, 3.744], [1.886, 3.267, 6.796], [6.865, 2.224, 8.985], [7.686, 11.289, 10.265], [0.54, 1.623, 8.45], [10.408, 4.131, 3.37]], "P": [[8.208, 2.266, 8.339], [4.335, 8.612, 7.394], [9.746, 5.212, 4.173], [2.751, 4.81, 10.539]], "Si": [[11.041, 7.081, 2.484], [6.025, 8.056, 2.482], [5.258, 5.965, 0.42], [8.756, 8.839, 1.708], [3.324, 11.14, 11.017], [1.944, 8.935, 9.119], [7.256, 6.361, 4.782], [4.986, 5.923, 6.432], [7.834, 2.03, 3.541], [11.239, 9.377, 6.911], [9.455, 3.22, 6.017], [8.829, 10.962, 6.7], [6.08, 3.063, 1.485], [4.897, 1.764, 3.847], [0.905, 1.903, 6.889], [10.855, 1.688, 9.711], [0.564, 6.292, 9.207], [9.396, 10.907, 3.701], [0.754, 9.582, 3.949], [9.097, 10.63, 10.588], [1.549, 2.408, 0.442], [8.805, 8.687, 8.304]]}}, "structure_relaxed_by_dft": {"cubic_cell_side_angstrom": 11.313, "positions_angstrom": {"Al": [[6.325, 7.015, 8.883], [2.912, 3.67, 5.266], [0.827, 4.249, 2.782], [6.264, 0.995, 10.32], [3.756, 10.275, 2.811], [2.472, 4.714, 7.655]], "Mg": [[3.091, 11.06, 5.471], [9.307, 6.202, 7.429]], "O": [[4.128, 0.359, 3.831], [11.028, 10.835, 3.72], [8.256, 5.31, 3.889], [6.021, 6.62, 10.514], [5.766, 4.523, 0.854], [8.844, 0.913, 2.908], [5.604, 8.523, 8.234], [10.407, 10.772, 7.0], [0.585, 5.831, 1.988], [10.426, 6.575, 4.015], [3.209, 8.163, 8.38], [9.392, 2.387, 9.301], [7.201, 8.534, 1.428], [1.391, 5.998, 7.847], [5.178, 6.908, 1.721], [4.846, 2.628, 2.481], [1.643, 0.778, 6.102], [10.379, 5.864, 8.994], [8.382, 1.038, 7.416], [8.009, 9.758, 7.364], [3.64, 4.964, 6.347], [8.673, 11.104, 5.135], [4.4, 7.472, 6.303], [0.44, 9.009, 5.439], [2.697, 3.564, 0.087], [8.097, 6.758, 6.034], [9.359, 9.368, 9.609], [3.285, 4.43, 9.17], [10.163, 8.228, 7.408], [5.702, 5.774, 7.832], [1.874, 4.305, 4.123], [3.641, 5.823, 11.243], [0.234, 2.637, 10.8], [7.432, 3.125, 2.425], [6.471, 1.422, 4.151], [8.575, 2.706, 4.825], [5.884, 5.541, 5.146], [1.323, 5.366, 10.405], [0.982, 7.801, 9.737], [5.041, 9.17, 3.037], [4.653, 0.321, 10.225], [2.503, 10.043, 10.121], [1.158, 9.624, 7.898], [10.759, 2.368, 6.285], [9.286, 10.019, 0.754], [2.236, 1.048, 11.294], [9.724, 7.511, 1.638], [6.304, 2.001, 0.368], [1.113, 2.764, 1.921], [4.201, 2.573, 5.066], [0.539, 8.416, 2.854], [2.31, 10.002, 3.874], [9.905, 4.805, 5.727], [10.398, 0.279, 10.318], [4.05, 9.904, 6.726], [8.025, 7.329, 8.61], [3.586, 10.52, 1.143], [8.893, 9.477, 3.196], [8.45, 3.448, 7.344], [6.863, 7.483, 3.729], [1.888, 3.264, 6.803], [6.864, 2.218, 8.983], [7.696, 11.304, 10.28], [0.537, 1.623, 8.455], [10.415, 4.132, 3.388]], "P": [[8.206, 2.252, 8.341], [4.341, 8.605, 7.392], [9.751, 5.214, 4.185], [2.742, 4.815, 10.541]], "Si": [[11.045, 7.074, 2.492], [6.023, 8.069, 2.478], [5.247, 5.977, 0.418], [8.76, 8.835, 1.712], [3.325, 11.153, 11.019], [1.953, 8.939, 9.121], [7.258, 6.361, 4.778], [4.979, 5.915, 6.428], [7.839, 2.034, 3.538], [11.246, 9.382, 6.914], [9.456, 3.219, 6.021], [8.836, 10.962, 6.698], [6.077, 3.076, 1.489], [4.903, 1.773, 3.866], [0.907, 1.901, 6.897], [10.852, 1.688, 9.718], [0.558, 6.298, 9.207], [9.403, 10.917, 3.693], [0.758, 9.587, 3.946], [9.106, 10.627, 10.588], [1.54, 2.41, 0.441], [8.808, 8.679, 8.291]]}}, "run_times": ["melt and quench on the learned potential PET-MAD-S 1.6 (with VASP's single points, to correct its pressure), 6 runs (96 to 102 atoms): 4,620 to 5,159 s each on 4 vCPUs (AMD EPYC).", "r²SCAN+rVV10 relaxation in VASP, 6 runs (96 to 102 atoms): 209 to 769 s each on 16 vCPUs (AMD EPYC, Intel Xeon).", "r²SCAN response to a field in VASP, 4 runs (98 to 102 atoms): 731 to 1,572 s each on 16 vCPUs (AMD EPYC, Intel Xeon).", "r²SCAN+rVV10 force constants in VASP, 4 runs (98 to 102 atoms): 478 to 1,197 s each on 16 vCPUs (AMD EPYC, Intel Xeon).", "r²SCAN+rVV10 elastic constants in VASP, 6 runs (96 to 102 atoms): 720 to 1,066 s each on 16 vCPUs (AMD EPYC, Intel Xeon).", "HSE06 levels in VASP, 4 runs (98 to 102 atoms): 119 to 147 s each on 16 vCPUs (AMD EPYC, Intel Xeon).", "r²SCAN optical spectrum in VASP, 4 runs (98 to 102 atoms): 397 to 749 s each on 16 vCPUs (AMD EPYC, Intel Xeon).", "r²SCAN response to a field in VASP (again, by damped steps, as the Born charges had missed their sum rule), 2 runs (99 to 102 atoms): 2,316 to 2,461 s each on 16 vCPUs (AMD EPYC)."]}